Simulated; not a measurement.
{"formula": "MoP2", "space_group": "Cmc2_1", "property": "phonon-limited electrical resistivity", "method": {"name": "Harmonic phonons and their coupling to the electrons by linear response in r²SCAN, without spin–orbit coupling, and then the Boltzmann equation, whose result our own script scales to the converged plasma energy", "program": "dft", "known_error": "In our tests it gave 0.35 to 1.6 times the measured resistivities of 37 compounds, and typically 0.85 times."}, "notes": ["The mesh of phonons stands for a supercell 15 Å wide. The electrons' smearing of 0.4 eV, with which the phonons were calculated, can hide a weak charge-density wave. For the sums over the Fermi surface, the phonons and their coupling were interpolated onto a much denser mesh.", "The resistivity that is given without an axis is the inverse of the conductivity's mean over directions, the mean free path is a mean too, and the plasma energy a root mean square.", "In our tests on 20 superconductors, λ in r²SCAN was typically 1.5 times the value inferred from experiment."], "caution": "The crystal's structure or ground state is in some doubt; see the notes after the results.", "values": {"resistivity_300K_microohm_cm": 40, "resistivity_by_axis_300K_microohm_cm": {"a": 45, "b": 54, "c": 29}, "resistivity_rise_300K_percent_per_K": 0.43, "resistivity_77K_microohm_cm": 2.7, "resistivity_of_8nm_wire_along_best_of_three_axes_300K_microohm_cm": 67, "current_weighted_mean_free_path_300K_nm": 17, "drude_lifetime_300K_fs": 28, "electronic_thermal_conductivity_by_wiedemann_franz_300K_W_per_m_K": 18, "plasma_energy_eV": 2.1, "plasma_energy_by_axis_eV": {"a": 2.1, "b": 1.8, "c": 2.4}, "root_mean_square_fermi_speed_1e6_m_per_s": 0.38, "states_of_both_spins_at_fermi_level_per_eV_per_atom": 0.17, "electron_phonon_coupling_lambda": 0.18, "transport_electron_phonon_coupling": 0.17, "phonon_energy_below_which_half_of_the_transport_coupling_lies_meV": 33, "phonon_energy_below_which_half_of_the_resistivity_at_77K_lies_meV": 24}, "measured": ["Measured: resistivity 25.78 μΩ cm (orthorhombic Cmc21, single crystal, 300 K, four-probe resistivity)."], "structure": {"cell": {"a": 3.162, "b": 11.197, "c": 5.001}, "sites": [["Mo", "4a", 0, 0.0934, 0], ["P", "4a", 0, 0.2995, 0.1967], ["P", "4a", 0, 0.4311, 0.8808]], "relaxed_in": "r²SCAN", "starting_structure": "a calculated one from the Materials Project"}, "ground_state": {"method": "r²SCAN", "program": "dft", "energy_above_hull_meV_per_atom": 0, "magnetic_order": "none"}, "notes_on_the_results": {"notes": ["In μΩ cm, the resistivity is 1207 times the transport coupling, λ_tr, over the square of the plasma energy in eV, times 0.86 for how fully 300 K excites the phonons, and times 0.96 for the rest: the current favours the states that scatter least, and the bands change within kT of the Fermi level. The rise with temperature and the value at 77 K are by Ziman's formula, which at 77 K lay 10 to 80% above the full Boltzmann equation in our tests.", "The wire is a square one along c, the best of three directions at right angles, whose walls scatter every electron diffusely. Wires in other directions may differ: in our two tests on cubic metals, they gave up to 7% more in NiAl, and about twice as much in ReO₃.", "The mean free path isn't scaled to the converged plasma energy, and its convergence with the mesh for the Fermi surface wasn't checked. With an eighth of the points on the mesh for the Fermi surface, the resistivity comes out 1% lower, and the wire's differs by under 1%. The full mesh's density of states is within 3% of the converged one. The phonons' own mesh wasn't refined. At q = (0, 0, 0.5), q = (0, 1, 0.5) and q = (0.5, 0.5, 0.5) in the reciprocal axes of the cell that is given, where a distortion would double the primitive cell, the phonons are merely interpolated, so an instability there could be missed.", "The remaining notes are on the crystal's structure and ground state.", "Learned potentials relaxed some other structures of this formula and put them higher, and DFT didn't calculate them, so one may still be lower."]}, "run_times": {"this_property": ["r²SCAN single point, 2 runs (6 atoms): 6 s (135 k-points) and 14 s (1,080 k-points) on 4 vCPUs (AMD EPYC).", "r²SCAN relaxation (6 atoms, 480 k-points, 5 steps): 17 s on 4 vCPUs (AMD EPYC).", "r²SCAN DFPT electron–phonon coupling with its ground state, Boltzmann resistivity and Eliashberg equations (6 atoms, 288 k-points, 36-point q-mesh, 7,776-point fine k- and q-mesh): 13 min on 60 vCPUs (Intel Xeon).", "Together these used 13 vCPU-hours."]}}